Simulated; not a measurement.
{"formula": "Sr4ZnAl", "space_group": "P4/mmm", "property": "orbital make-up of the electronic states", "method": {"name": "r²SCAN, with Löwdin's projections of the states", "program": "our DFT code", "known_error": "In our tests on 61 crystals, our DFT code and VASP agreed within 0.05 eV on a centre and 1 point on a share nine times in ten, but another choice of orbitals often changes a share by 10 to 60% of itself, and typically moves a centre by 0.1 eV, or by 0.3 for an early metal's d and 0.7 for a metal's p."}, "notes": ["Our DFT code projects the states on free atoms' orbitals, made orthogonal by Löwdin's method, and our own script averages over energy, so counts and shares are approximate.", "A shell's centre is the mean energy of the middle 80% of its filled states, over all its element's atoms, and its marks are the means around their 10% and 90% points. Its count includes its share of the bonds, so a formally empty shell has one too.", "In our tests against measurement (in arXiv:1505.05245 and arXiv:2007.11150), r²SCAN put the d states of Zn and Cd 1.6 to 3.2 eV too high.", "Energies are from the Fermi level, and states are counted down to −17 eV. A shell may have gaps between its marks, so its centre is a mean and needn't be a level. Weight in a distant band can pull a mark far out, and the centre too.", "Densities of states are of both spins, and are converged to about 5%, except beside narrow peaks and in dips. Those at the Fermi level are averaged over about 0.1 eV, so beside a steep edge they take in its tail.", "The rest of the states lies in shells that aren't named, such as most elements' outer s, or in no orbital, as between the atoms. Most metals' empty p shells aren't projected on, so their neighbours' counts and shares take in part of that weight.", "The empty d shell of Sr is projected on for the shares, and not for the counts.", "The d shell of Sr is wide enough to take in part of the neighbours' states, so its weight at the Fermi level can be too high."], "structure": {"cell": {"a": 3.968, "c": 14.625}, "sites": [["Sr", "2g", 0, 0, 0.3671], ["Sr", "2h", 0.5, 0.5, 0.1278], ["Zn", "1a", 0, 0, 0], ["Al", "1d", 0.5, 0.5, 0.5]], "relaxed_in": "r²SCAN", "starting_structure": "a calculated one from the Alexandria database"}, "values": {"filled_shells": {"Zn 3d": {"electrons_per_atom": 10.0, "centre_eV": -7.13, "lower_mark_eV": -7.2, "upper_mark_eV": -7.1}, "Al 3p": {"electrons_per_atom": 3.0, "centre_eV": -1.11, "lower_mark_eV": -2.6, "upper_mark_eV": -0.3}}, "states_at_the_fermi_level_per_eV_per_atom": 0.55, "mean_states_per_eV_per_atom_in_ranges_from_the_fermi_level": {"−1.5 to 0 eV": 0.72, "−0.3 to 0 eV": 0.63, "0 to 0.3 eV": 0.57, "0 to 1.5 eV": 0.85}, "shares_at_the_fermi_level_percent": {"Sr 4d": 62, "Al 3p": 15, "the rest": 23}, "states_at_the_fermi_level_per_eV_per_atom_of_its_element": {"Sr 4d": 0.51, "Zn 3d": 0.005, "Al 3p": 0.48}}, "ground_state": {"method": "r²SCAN", "program": "our DFT code", "energy_above_hull_meV_per_atom": null, "magnetic_order": "antiferromagnetic"}, "notes_on_the_results": {"notes": ["Within 1.5 eV of the Fermi level the density of states, per eV and atom and averaged over about 0.1 eV, is highest (1.13) at +1.15 eV. Within 1.5 eV of the Fermi level it is lowest (0.54) at −1.20 eV.", "The remaining notes are on the crystal's structure and ground state.", "The spin density's absolute value adds up to 1.16 μB per formula unit, and the moments within atomic spheres, without their signs, to 0.16. Before it's relaxed, this state lies 3.5 meV per atom below the one without spin, and 3.1 on a finer k-mesh. DFT often gives a metal weak moments that the real one lacks, so this one's may not be real.", "The lowest ferrimagnetic state lies 2.6 meV per atom above this one, with the full k-points and before either is relaxed.", "The energy above the hull has no value, since the competing phases weren't searched for spins that no one atom holds, which could lower them too."]}, "run_times": {"this_property": ["Our DFT code, r²SCAN single point with density of states, 2 runs (12 atoms, 243 k-points, 867-point k-mesh for the density of states, spin-polarised): 3.5 to 4.3 min each on 4 vCPUs (Intel Xeon).", "Our DFT code, r²SCAN single point with density of states, 2 runs (12 atoms, 243 k-points, 867-point k-mesh for the density of states, spin-polarised): 97 s to 1.7 min each on 16 vCPUs (Intel Xeon).", "Together these used 84 vCPU-minutes.", "Of these, the runs added for the analysis of the shells (methods run: r²SCAN) used 41 vCPU-minutes.", "Of these, the runs added for the analysis of the Fermi level (methods run: r²SCAN) used 43 vCPU-minutes.", "A calculation may also rest on runs that weren't added for it."]}}